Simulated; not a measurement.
{"formula": "Tl3La2PmS6", "space_group": "C2/m", "property": "relaxed structure and formation energy", "method": {"name": "r²SCAN+rVV10", "program": "Our DFT code, and our DFT code for spin–orbit coupling"}, "notes": ["A learned potential took the relaxation's first steps, and DFT finished it. No distortion of lower symmetry was looked for, except any that an order of spins or orbitals brings, so the crystal may be unstable against one.", "The values with spin–orbit coupling rest on a further run, with no atom moved. All the others leave it out. In our tests on six compounds, our DFT code and VASP differed by 0.01 eV per atom on average in the coupling's effect on the formation energy.", "The hull is built from a list of measured and predicted phases of these elements, in the same method. Most of those were relaxed by a learned potential and then loosely by DFT, which in a few left the potential's cell as it was.", "The density takes Pm's mass number as 145.", "A label such as Tl1 counts that element's sites, in the structure's order.", "Our list of phases has no other structure of this formula, so none was compared.", "Pm is calculated as trivalent, with its 4f electrons held in the core, so their moment and levels are left out. Its PAW file is pslibrary's, regenerated with an added f projector that was set by agreement with VASP.", "Promethium has no stable isotope, so this crystal is radioactive.", "The gap in r²SCAN+rVV10 is usually too narrow, but the 4f levels that are left out, above all Pr's and Tb's, can really lie inside a wide gap, and make the real one narrower still."], "values": {"formation_energy_eV_per_atom": -1.722, "energy_above_hull_meV_per_atom": 7, "band_gap_eV": 2.08, "gap_is_direct": false, "least_direct_gap_eV": 2.31, "density_g_per_cm3": 6.01, "volume_Å3_per_atom": 28.29, "magnetic_order_without_4f_moments": "none", "formation_energy_with_spin_orbit_eV_per_atom": -1.684, "band_gap_with_spin_orbit_eV": 2.06, "least_direct_gap_with_spin_orbit_eV": 2.18, "dimensions_of_bonding": 3, "is_polar": false, "nearest_neighbours_Å": {"Pm–S": 2.83, "La–S": 2.89, "Tl–S": 3.23}, "neighbours": {"Tl1": "6 S (4 at 3.24 and 2 at 3.28 Å) [TlS₆ octahedron, angles 79 to 101°]", "Tl2": "6 S (2 at 3.23, 2 at 3.24 and 2 at 3.29 Å) [TlS₆ octahedron, angles 79 to 100°]", "La": "6 S (4 at 2.89 and 2 at 2.90 Å) [LaS₆ octahedron, angles 84 to 95°]", "Pm": "6 S (4 at 2.83 and 2 at 2.84 Å) [PmS₆ octahedron, angles 86 to 94°]", "S1": "1 Pm at 2.84 Å, 2 La at 2.90 Å and 3 Tl (2 at 3.23 and 1 at 3.28 Å)", "S2": "1 Pm at 2.83 Å, 2 La at 2.89 Å and 3 Tl (2 at 3.24 and 1 at 3.29 Å)"}, "lowest_mixture_of_other_formulas": [{"formula": "TlLa5S8", "space_group": "I-4", "share_of_atoms": 0.467, "formation_energy_eV_per_atom": -2.313, "structure_is_from": "the Materials Project"}, {"formula": "Tl3PmS3", "space_group": "P2_1/m", "share_of_atoms": 0.467, "formation_energy_eV_per_atom": -1.149, "structure_is_from": "Alexandria"}, {"formula": "TlPmS2", "space_group": "R-3m", "share_of_atoms": 0.067, "formation_energy_eV_per_atom": -1.695, "structure_is_by_analogy": true}], "energy_above_that_mixture_meV_per_atom": 7}, "structure": {"cell": {"a": 7.286, "b": 12.618, "c": 7.774, "beta": 108.19}, "sites": [["Tl", "2a", 0, 0, 0], ["Tl", "4g", 0, 0.3333, 0], ["La", "4h", 0, 0.1667, 0.5], ["Pm", "2d", 0, 0.5, 0.5], ["S", "4i", 0.2424, 0, 0.7087], ["S", "8j", 0.2327, 0.3365, 0.707]], "relaxed_in": "r²SCAN+rVV10", "before_relaxation": {"source": "a calculated one from the Alexandria database", "space_group": "C2/m", "cell": {"a": 7.345, "b": 12.719, "c": 7.849, "beta": 108.17}, "sites": [["Tl", "2a", 0, 0, 0], ["Tl", "4g", 0, 0.3335, 0], ["La", "4h", 0, 0.1667, 0.5], ["Pm", "2d", 0, 0.5, 0.5], ["S", "4i", 0.2406, 0, 0.7049], ["S", "8j", 0.2317, 0.3362, 0.7035]]}}, "notes_on_the_results": {"notes": ["The earlier builds can't add it with PAW files that hold 4f electrons in the core. The two runs' gaps are 2.06 eV with the coupling and 2.08 eV without it, and the gap that is given adds that change to the ground state's own.", "Through its 6 S, each Tl shares edges with 6 Tl, 4 La and 2 Pm, and corners with 4 La and 2 Pm. Through its 6 S, La shares edges with 6 Tl, 3 La and 3 Pm, and corners with 6 Tl. Through its 6 S, Pm shares edges with 6 Tl and 6 La, and corners with 6 Tl.", "The formation energy is relative to hcp Tl, double hcp La, double hcp Pm and orthorhombic S₈.", "Formation energies here have false steps from one lanthanide to the next. The energy above the hull mostly cancels these steps. These calculations overstate the lanthanides' contraction. In our r²SCAN tests against measured cells, insulators' volumes were typically 2% too large with Pr or Nd and 1 to 2% too small with Dy to Tm, against 0.5% too large with Y, La or Lu.", "No moments survive from a start with parallel spins.", "The band gap is indirect, from the zone-boundary point k = (0, 0, 0.5) to the zone-boundary point k = (0.5, 0.5, −0.5). The least direct gap lies at the zone-boundary point k = (0, 0, 0.5). Here k is in the reciprocal axes of the conventional cell."], "on_the_method": {"known_error": "On compounds with a large volume per atom in our tests, it missed measured formation enthalpies by 0.06 eV per atom and volumes by 1.7% on average. Its competing phases and elements may have used any of our builds. Put on one zero, their energies agreed within 0.13 meV per atom in nine of ten, but about one magnetic run in fifty ended in another state."}}, "run_times": {"relaxation_and_ground_state": ["The learned potential PET-OMat, first guess at the structure, which DFT may not use (12 atoms): 8 s on 4 vCPUs (AMD EPYC).", "Our DFT code, r²SCAN+rVV10 single point (12 atoms, 30 k-points, spin-polarised): 26 s on 4 vCPUs (Intel Xeon).", "Our DFT code, r²SCAN+rVV10 relaxation, 2 runs (12 atoms): 7 s (5×5×5 k-mesh, 3 steps) and 16 s (30 k-points, 6 steps) on 16 vCPUs.", "Our DFT code, r²SCAN+rVV10 single point with band energies, 2 runs (12 atoms, 30 k-points): 11 s (bands at 39 k-points) and 21 s (bands at 77 k-points) on 16 vCPUs (Intel Xeon).", "Our DFT code, r²SCAN+rVV10 single point with band energies, 3 runs (12 atoms, 30 k-points): from 14 s (bands at 10 k-points) to 29 s (bands at 17 k-points) on 4 vCPUs (Intel Xeon), summing to 61 s.", "Our DFT code, r²SCAN+rVV10 single point with band energies (12 atoms, 3×3×3 k-mesh, bands at 10 k-points): 20 s on 4 vCPUs (Intel Xeon).", "Our DFT code, r²SCAN+rVV10+SOC single point with band energies (12 atoms, 3×3×3 k-mesh, bands at 10 k-points, with a search for the band edges over many further k-points): 78 s on 4 vCPUs (Intel Xeon).", "Together these used 28 vCPU-minutes."]}}